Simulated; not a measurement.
{"formula": "LaMn6Al6", "space_group": "Imm2", "property": "magnetic moments under pressure", "method": {"name": "r²SCAN, from cells of slightly less and more volume with the shape and atoms relaxed, at 0 K", "program": "dft", "known_error": "In our tests of r²SCAN on three strongly magnetic metals, the net moment's fall with pressure was within 12% of the measured one in two of them, but three times too small in YFe₂, and in 29 crystals whose d ln m/d ln V was 1 or more, another meta-GGA found no magnetic order in half, and typically differed by a factor of two in the rest."}, "notes": ["r²SCAN can give V, Cr or Mn moments that are too large, or that the real metal lacks, and may then make it far too soft. In one test, on ten metals in which a third or more of the atoms were of those elements and had at least 1 μB, three bulk moduli were 24 to 43% below the measured ones, and the rest within 18%.", "The remaining notes are on the crystal's structure and ground state.", "r²SCAN can give a metal moments that are too large, or that the real one lacks, and can choose the wrong order.", "r²SCAN's large moments on Mn made several metals' volumes over 5% too large in our tests."], "structure": {"cell": {"a": 8.929, "b": 9.143, "c": 5.202}, "sites": [["La", "2a", 0, 0, 0], ["Mn", "4c", 0.2357, 0, 0.4931], ["Mn", "8e", 0.2485, 0.2547, 0.7626], ["Al", "4c", 0.3476, 0, 0.971], ["Al", "4d", 0, 0.2076, 0.5121], ["Al", "4d", 0, 0.3542, 0.031]], "relaxed_in": "r²SCAN", "starting_structure": "a guess, made by putting other elements into a known structure and scaling its cell"}, "values": {"log_moment_slope_with_log_volume": 0.95, "hydrostatic_bulk_modulus_GPa": 78.5}, "ground_state": {"method": "r²SCAN", "program": "dft", "energy_above_hull_meV_per_atom": 53, "magnetic_order": "antiferromagnetic"}, "notes_on_the_results": {"notes": ["With 2% less and more volume (steps of 0.02 in ln V), and the shape and atoms relaxed, in the same magnetic order, the pressure changes by +1.64 and −1.50 GPa, which is a bulk modulus of 78.5 GPa. Each 1% of volume changes a by 0.28%, b by 0.29% and c by 0.43%.", "The integral of the spin density's size, which is 1.75 μB per atom, changes by −1.93% when squeezed and by +1.87% when stretched, so d ln m/d ln V is 0.95.", "The remaining notes are on the crystal's structure and ground state.", "The crystal's relaxation began in space group Immm with 13 atoms in the primitive cell, and didn't keep that symmetry."]}, "run_times": {"this_property": ["r²SCAN relaxation in a fixed cell, 8 runs (26 atoms, 224 k-points, spin-polarised): from 83 s (3 steps) to 4.6 min (4 steps) on 16 vCPUs, summing to 22 min."]}}